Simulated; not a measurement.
{"formula": "ZnGa9Al2", "space_group": "P4/mmm", "property": "orbital make-up of the electronic states", "method": {"name": "r²SCAN, with Löwdin's projections of the states", "program": "our DFT code", "known_error": "In our tests on 61 crystals, our DFT code and VASP agreed within 0.05 eV on a centre and 1 point on a share nine times in ten, but another choice of orbitals often changes a share by 10 to 60% of itself, and typically moves a centre by 0.1 eV, or by 0.3 for an early metal's d and 0.7 for a metal's p."}, "notes": ["Our DFT code projects the states on free atoms' orbitals, made orthogonal by Löwdin's method, and our own script averages over energy, so counts and shares are approximate.", "A shell's centre is the mean energy of the middle 80% of its filled states, over all its element's atoms, and its marks are the means around their 10% and 90% points. Its count includes its share of the bonds, so a formally empty shell has one too.", "In our tests against measurement (in arXiv:1505.05245 and arXiv:2007.11150), r²SCAN put the d states of Zn and Cd 1.6 to 3.2 eV too high.", "Energies are from the Fermi level, and states are counted down to −17 eV. A shell may have gaps between its marks, so its centre is a mean and needn't be a level. Weight in a distant band can pull a mark far out, and the centre too.", "Densities of states are of both spins, and are converged to about 5%, except beside narrow peaks and in dips. Those at the Fermi level are averaged over about 0.1 eV, so beside a steep edge they take in its tail.", "The rest of the states lies in shells that aren't named, such as most elements' outer s, or in no orbital, as between the atoms. Most metals' empty p shells aren't projected on, so their neighbours' counts and shares take in part of that weight."], "structure": {"cell": {"a": 5.092, "c": 8.097}, "sites": [["Zn", "1a", 0, 0, 0], ["Ga", "1c", 0.5, 0.5, 0], ["Ga", "2e", 0, 0.5, 0.5], ["Ga", "2h", 0.5, 0.5, 0.3334], ["Ga", "4i", 0, 0.5, 0.1662], ["Al", "2g", 0, 0, 0.3304]], "relaxed_in": "r²SCAN", "starting_structure": "a calculated one from the Alexandria database"}, "values": {"filled_shells": {"Zn 3d": {"electrons_per_atom": 9.9, "centre_eV": -7.76, "lower_mark_eV": -8.0, "upper_mark_eV": -7.4}, "Ga 4s": {"electrons_per_atom": 1.2, "centre_eV": -5.45, "lower_mark_eV": -10.2, "upper_mark_eV": -1.0}, "Ga 4p": {"electrons_per_atom": 1.9, "centre_eV": -4.4, "lower_mark_eV": -9.3, "upper_mark_eV": -0.7}, "Al 3p": {"electrons_per_atom": 1.9, "centre_eV": -4.39, "lower_mark_eV": -9.4, "upper_mark_eV": -0.7}}, "states_at_the_fermi_level_per_eV_per_atom": 0.39, "mean_states_per_eV_per_atom_in_ranges_from_the_fermi_level": {"−1.5 to 0 eV": 0.37, "−0.3 to 0 eV": 0.36, "0 to 0.3 eV": 0.37, "0 to 1.5 eV": 0.38}, "shares_at_the_fermi_level_percent": {"Ga 4p": 55, "Ga 4s": 21, "Al 3p": 12, "the rest": 12}, "states_at_the_fermi_level_per_eV_per_atom_of_its_element": {"Zn 3d": 0.013, "Ga 4s": 0.11, "Ga 4p": 0.29, "Al 3p": 0.28}}, "ground_state": {"method": "r²SCAN", "program": "our DFT code", "energy_above_hull_meV_per_atom": 153, "magnetic_order": "none"}, "notes_on_the_results": {"notes": ["Within 1.5 eV of the Fermi level the density of states, per eV and atom and averaged over about 0.1 eV, is highest (0.42) at −0.55 eV. Within 1.5 eV of the Fermi level it is lowest (0.31) at −1.35 eV."]}, "run_times": {"this_property": ["Our DFT code, r²SCAN single point with density of states (12 atoms, 245 k-points, 1,352-point k-mesh for the density of states): 30 s on 16 vCPUs (Intel Xeon)."]}}